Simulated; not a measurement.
{"formula": "K2MnI2Cl2", "space_group": "C2/m", "property": "band gap", "method": {"name": "HSE06, without phonons or spin–orbit coupling, but for the values that name the coupling", "program": "dft"}, "notes": ["Whether the gap is direct is judged in the zone of the magnetic cell, which is twice as large as the crystal's primitive cell and folds its bands.", "Excitations within a partly filled d shell can absorb light far below this gap.", "That is with the moments along c, and is only an estimate, since a magnet's band edges may be other states in the two methods.", "The remaining notes are on the crystal's structure and ground state.", "r²SCAN+U+rVV10 can choose the wrong magnetic order, or give one to a crystal that really has none."], "values": {"band_gap_eV": 4.53, "gap_type": "indirect", "least_direct_gap_eV": 4.67, "band_gap_with_spin_orbit_eV": 4.4, "sizes_of_the_largest_moments_within_atomic_spheres_μB": {"Mn": 4.38}}, "structure": {"cell": {"a": 14.713, "b": 4.412, "c": 8.191, "beta": 120.56}, "sites": [["K", "4i", 0.1647, 0, 0.6955], ["Mn", "2a", 0, 0, 0], ["I", "4i", 0.4552, 0, 0.7086], ["Cl", "4i", 0.1809, 0, 0.0884]], "relaxed_in": "r²SCAN+U+rVV10 (U = 1.7 eV on Mn)", "starting_structure": "a calculated one from the Alexandria database"}, "ground_state": {"method": "r²SCAN+U+rVV10", "program": "dft", "energy_above_hull_meV_per_atom": 42, "band_gap_eV": 3.94, "band_gap_with_spin_orbit_eV": 3.81, "magnetic_order": "antiferromagnetic"}, "notes_on_the_results": {"notes": ["The gap with spin–orbit coupling is HSE06's, less the 0.13 eV that the coupling takes from the gap in r²SCAN+U+rVV10 on this structure."], "on_the_method": {"known_error": "We have no test on such salts of divalent manganese, and in our tests on ten ionic halides without moments, to which it gave 4 to 6 eV, HSE06 was 1.1 to 2.6 eV narrower than the measured band gap."}}, "run_times": {"this_property": ["HSE06 single point with band energies (14 atoms, 18 k-points, bands at 6 k-points, spin-polarised): 41 s on 16 vCPUs (Intel Xeon)."]}}